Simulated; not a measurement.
{"material": "amorphous Si₇₁Al₂₉ oxynitride with 33% N", "family": "silicate glasses and oxynitrides", "design": {"base": "Si", "second": "Al", "second_percent": 29, "third": null, "third_percent": 0, "fourth": null, "fourth_percent": 0, "nitrogen": 33}, "nominal_atomic_percent": {"Al": 11.19, "N": 20.27, "O": 41.15, "Si": 27.39}, "method": "One cell of this glass, which learned potentials quenched from the melt and DFT then relaxed. One cell's values scatter about the glass's. Springs kept the hot anions from pairing. So fast a quench leaves more disorder than a real glass has, and the composition may really crystallise or unmix. VASP then calculated the cells in r²SCAN+rVV10 at one k-point, without spin. A cell counts as relaxed if no force is over 0.15 eV/Å. A learned potential proposes how the ions follow a strain or a field, and directions in which it slides are pinned. That can leave one cell's modulus a fifth too high. The moduli are Voigt's averages, an upper bound. Neighbours are counted within 1.32 times the cation's usual distance to its three nearest anions, and their means are over the cations. The mean bond length averages each kind of bond's median. The formation energy is from the elements' crystals and molecules, whose runs had their own cutoff and k-meshes, with no correction. The electrons' responses are plain r²SCAN's. The spectrum is of independent electrons on a finer mesh, with the empty bands raised by HSE06's shift. Tauc's line is fitted where α is 30,000 to 200,000 per cm, and no gap is given where it ends well below the cells' lowest transitions. The index is at 633 nm, from ε∞ in a finite field, with that spectrum's dispersion.", "check_against_measurements": {"summary": "Against measurements on dense films and bulk glasses of oxides and oxynitrides, this method's mean error, and its root-mean-square error in a change, were: density 1% low and 5% (45 cases); Young's modulus 18% low and 21% (29 cases); index 1% high and 3% (34 cases); dielectric constant κ 3% low and 37% (76 cases); Tauc gap 13% low and 23% (31 cases, and 1 with no value). Over amorphous materials of all sorts, they were 1% high and 2% for 50 bond lengths, and 1% high and 13% for 53 coordination numbers. No formation energy or thermal conductivity was compared.", "properties": {"density": {"bar": "met", "least_change_taken_as_resolved": "12%"}, "Young's modulus": {"bar": "missed, with an error in a change of 21% (23% among films), against a bar of 11% and 64% for predicting no change", "least_change_taken_as_resolved": "26%"}, "refractive index": {"bar": "missed, with an error in a change of 4.1% among films, against a bar of 3.5% and 19% for predicting no change", "least_change_taken_as_resolved": "7%"}, "dielectric constant κ": {"bar": "missed, with an error in a change of 37% (45% among films), against a bar of 15% and 90% for predicting no change", "least_change_taken_as_resolved": "57%"}, "Tauc gap": {"bar": "missed, with an error in a change of 23%, against a bar of 9% and 39% for predicting no change", "least_change_taken_as_resolved": "26%"}, "mean bond length": {"bar": "missed, with an error in a change of 2.7% among films, against a bar of 2% and 22% for predicting no change", "least_change_taken_as_resolved": "4%"}, "mean coordination number": {"bar": "missed, with an error in a change of 13% (15% among films), against a bar of 10% and 69% for predicting no change", "least_change_taken_as_resolved": "17%"}}}, "atoms_in_the_cell": {"Al": 11, "N": 21, "O": 41, "Si": 28}, "density_g_per_cm3": 2.694, "youngs_modulus_gpa": 122.992, "mean_coordination": 4.0, "mean_bond_length_angstrom": 1.714, "formation_energy_ev_per_atom": -2.274, "bulk_modulus_gpa": 83.979, "shear_modulus_gpa": 48.965, "failures": [], "structure_from_the_learned_potential": {"cubic_cell_side_angstrom": 10.794, "positions_angstrom": {"Al": [[8.523, 2.29, 10.691], [7.308, 2.95, 5.878], [1.843, 4.625, 1.495], [0.305, 4.485, 9.655], [8.688, 6.289, 4.843], [1.719, 2.396, 3.903], [6.199, 5.167, 9.329], [8.483, 8.345, 2.207], [0.169, 2.346, 0.987], [10.439, 6.14, 1.933], [6.255, 9.732, 6.1]], "N": [[3.078, 10.448, 10.496], [9.364, 0.034, 3.929], [4.25, 2.581, 10.584], [6.644, 7.919, 1.707], [0.455, 8.454, 7.839], [5.34, 0.617, 8.921], [4.611, 8.245, 0.509], [3.022, 7.532, 5.06], [9.7, 5.462, 3.493], [5.652, 5.148, 0.423], [5.694, 0.21, 0.593], [9.049, 2.166, 5.824], [10.056, 7.807, 1.46], [9.131, 6.632, 6.716], [8.057, 7.649, 3.861], [1.806, 3.456, 9.049], [4.493, 4.643, 8.65], [1.249, 0.487, 8.455], [2.503, 6.446, 7.561], [6.374, 6.952, 9.639], [5.636, 8.638, 4.802]], "O": [[6.934, 9.391, 10.127], [10.228, 10.529, 6.458], [7.725, 4.761, 8.486], [0.982, 0.907, 4.11], [0.134, 6.294, 8.927], [7.479, 1.666, 2.769], [1.983, 8.445, 1.335], [0.526, 3.587, 4.735], [0.973, 2.277, 6.686], [6.995, 3.005, 0.15], [2.091, 9.847, 6.392], [1.253, 1.386, 0.174], [0.751, 6.035, 5.419], [0.353, 5.129, 0.623], [6.208, 2.465, 7.168], [7.892, 4.694, 5.797], [1.323, 3.049, 2.217], [3.467, 1.967, 7.615], [4.868, 0.344, 6.147], [5.254, 3.041, 2.224], [3.221, 4.904, 5.889], [9.432, 1.578, 1.397], [6.506, 8.891, 7.597], [0.441, 9.653, 10.434], [5.388, 6.427, 3.837], [5.284, 0.708, 3.557], [5.067, 6.467, 6.579], [10.02, 3.189, 10.37], [8.745, 8.11, 8.904], [0.84, 9.046, 4.273], [1.431, 5.572, 2.922], [2.935, 4.828, 0.218], [2.45, 7.854, 9.73], [7.574, 0.003, 5.933], [3.281, 2.029, 4.555], [8.113, 0.925, 9.703], [3.276, 10.117, 4.175], [8.109, 10.034, 1.748], [6.215, 2.973, 4.588], [0.26, 10.27, 2.055], [10.038, 4.154, 7.296]], "Si": [[2.322, 9.092, 4.965], [9.045, 0.469, 5.575], [3.952, 5.488, 7.318], [2.258, 6.252, 5.892], [5.715, 6.834, 0.43], [0.386, 5.141, 4.126], [4.732, 7.235, 5.143], [4.089, 0.641, 4.625], [5.013, 1.455, 7.468], [6.422, 7.706, 3.555], [3.068, 8.759, 0.14], [8.603, 0.578, 2.494], [4.373, 0.83, 10.412], [0.434, 8.952, 1.12], [1.879, 2.069, 8.006], [0.754, 10.076, 7.295], [1.451, 0.097, 10.091], [3.363, 3.856, 9.757], [10.444, 3.008, 6.174], [1.523, 7.314, 8.567], [9.871, 7.455, 7.977], [8.628, 5.09, 7.211], [5.542, 3.477, 0.707], [6.035, 2.123, 3.285], [6.688, 0.262, 9.891], [5.942, 9.306, 0.814], [0.197, 10.417, 3.655], [7.116, 8.226, 8.899]]}}, "structure_relaxed_by_dft": {"cubic_cell_side_angstrom": 10.781, "positions_angstrom": {"Al": [[8.518, 2.285, 10.66], [7.3, 2.959, 5.875], [1.862, 4.631, 1.5], [0.301, 4.481, 9.638], [8.665, 6.269, 4.838], [1.725, 2.397, 3.899], [6.192, 5.158, 9.318], [8.479, 8.337, 2.203], [0.171, 2.362, 0.986], [10.42, 6.113, 1.925], [6.242, 9.727, 6.1]], "N": [[3.073, 10.428, 10.489], [9.349, 0.035, 3.927], [4.239, 2.578, 10.568], [6.641, 7.913, 1.712], [0.462, 8.447, 7.827], [5.333, 0.618, 8.917], [4.608, 8.237, 0.522], [3.014, 7.523, 5.058], [9.677, 5.451, 3.487], [5.657, 5.135, 0.427], [5.69, 0.209, 0.594], [9.036, 2.173, 5.818], [10.029, 7.774, 1.432], [9.112, 6.639, 6.708], [8.056, 7.645, 3.858], [1.803, 3.468, 9.031], [4.495, 4.629, 8.636], [1.243, 0.493, 8.45], [2.498, 6.425, 7.554], [6.36, 6.944, 9.633], [5.636, 8.629, 4.8]], "O": [[6.931, 9.379, 10.124], [10.211, 10.518, 6.451], [7.724, 4.757, 8.486], [0.978, 0.911, 4.087], [0.133, 6.287, 8.921], [7.473, 1.669, 2.758], [1.974, 8.419, 1.337], [0.532, 3.589, 4.729], [0.975, 2.273, 6.67], [6.979, 2.974, 0.141], [2.092, 9.846, 6.379], [1.254, 1.391, 0.18], [0.738, 6.035, 5.416], [0.36, 5.106, 0.624], [6.191, 2.473, 7.153], [7.89, 4.699, 5.787], [1.339, 3.051, 2.218], [3.461, 1.965, 7.617], [4.859, 0.337, 6.146], [5.235, 3.023, 2.216], [3.217, 4.894, 5.872], [9.425, 1.579, 1.387], [6.508, 8.894, 7.596], [0.437, 9.636, 10.417], [5.377, 6.419, 3.826], [5.289, 0.707, 3.563], [5.071, 6.457, 6.572], [10.006, 3.187, 10.344], [8.738, 8.096, 8.908], [0.831, 9.031, 4.271], [1.43, 5.578, 2.919], [2.944, 4.839, 0.217], [2.452, 7.827, 9.727], [7.554, 0.017, 5.923], [3.281, 2.028, 4.563], [8.117, 0.91, 9.679], [3.28, 10.099, 4.161], [8.1, 10.023, 1.74], [6.216, 2.985, 4.579], [0.235, 10.236, 2.047], [10.034, 4.16, 7.289]], "Si": [[2.318, 9.08, 4.954], [9.03, 0.478, 5.57], [3.951, 5.473, 7.308], [2.247, 6.239, 5.887], [5.706, 6.825, 0.438], [0.376, 5.143, 4.118], [4.726, 7.228, 5.141], [4.087, 0.637, 4.624], [5.004, 1.455, 7.467], [6.421, 7.697, 3.555], [3.065, 8.742, 0.145], [8.599, 0.581, 2.487], [4.362, 0.829, 10.41], [0.421, 8.92, 1.111], [1.872, 2.075, 8.001], [0.755, 10.074, 7.289], [1.446, 0.098, 10.086], [3.359, 3.857, 9.742], [10.435, 3.011, 6.166], [1.526, 7.304, 8.557], [9.862, 7.457, 7.964], [8.624, 5.098, 7.208], [5.53, 3.462, 0.7], [6.033, 2.126, 3.282], [6.682, 0.264, 9.88], [5.944, 9.301, 0.825], [0.19, 10.401, 3.646], [7.108, 8.216, 8.898]]}}, "run_times": ["melt and quench on the learned potential PET-MAD-S 1.6 (with VASP's single points, to correct its pressure), 6 runs (101 to 104 atoms): 3,322 to 8,966 s each on 4 vCPUs (AMD EPYC, Intel Xeon).", "r²SCAN+rVV10 relaxation in VASP, 6 runs (101 to 104 atoms): 196 to 441 s each on 16 vCPUs (AMD EPYC, Intel Xeon).", "r²SCAN response to a field in VASP, 4 runs (101 to 104 atoms): 589 to 902 s each on 16 vCPUs (AMD EPYC, Intel Xeon).", "r²SCAN+rVV10 force constants in VASP, 4 runs (101 to 104 atoms): 328 to 601 s each on 16 vCPUs (AMD EPYC, Intel Xeon).", "r²SCAN+rVV10 elastic constants in VASP, 6 runs (101 to 104 atoms): 747 to 1,146 s each on 16 vCPUs (AMD EPYC, Intel Xeon).", "HSE06 levels in VASP, 4 runs (101 to 104 atoms): 126 to 153 s each on 16 vCPUs (AMD EPYC, Intel Xeon).", "r²SCAN optical spectrum in VASP, 4 runs (101 to 104 atoms): 274 to 703 s each on 16 vCPUs (AMD EPYC, Intel Xeon)."]}